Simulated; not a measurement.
{"material": "amorphous SiO₂/largely crystalline HfO₂ with an oxide layer of 75% Yb and 25% Ta", "family": "dipole layers between amorphous silica and largely crystalline hafnia", "design": {"dopant": "Yb", "codopant": "Ta", "share": 25}, "added_cations_1e14_per_cm2": {"Ta": 1.81, "Yb": 5.44}, "method": "Learned potentials made this structure. NEP89 quenched the two films, and PET-MAD relaxed them, and then, with every mass set to 25 u, melted the middle of the stack at 5000 K, held it at 3200 K for 4.5 ps, cooled it to 1400 K in 9 ps and then to 100 K, and relaxed it. r²SCAN in VASP at 420 eV (PAW, Γ point, dipole correction) then relaxed it for up to 12 steps, towards 0.12 eV/Å. Atoms tagged 0 stayed where the potentials put them, and those tagged 2 moved as one body. A threshold shift is the vacuum step of a blank, which is the same stack with a layer of HfO₂, less this stack's. The learned potential is poor for open 4f shells, so it melted Lu in place of Yb, and only the DFT relaxation tells the two apart. There Yb is trivalent, with its 4f electrons held in the core, so their levels are left out of the gap. Our DFT code has no PAW file of Eu, Gd or Yb with 4f in the core, so VASP calculated these cells. The undoped ones are our DFT code's.", "check_against_measurements": "This method missed its check: for six elements, differences between mean shifts were 0.32 V off, where 0.25 was allowed and predicting no change gives 0.44. That supports a large change's direction, and not its size. The other quantities are unchecked. No measured shift was compared for Yb.", "limits": "There is no silicon channel, gate metal or fixed charge, and the layer was put at the interface by hand. The potentials have no explicit long-range electrostatics. PET-MAD's energies favour large dipoles more than r²SCAN's do, so it probably exaggerates differences between layers. The slab's free faces can set its gap. The melt's height is fixed by an assumed volume for each oxide, which the added thickness mostly repeats.", "note": "This is one small glass. Its step scatters from glass to glass by 0.6 to 1.2 V, depending on the layer, so only the mean of many is a prediction. A state's shares are of its weight inside VASP's PAW spheres, and another division would give other shares.", "zero_of_the_shifts": "The blank only adds HfO₂ to HfO₂, which should shift nothing, yet its vacuum step lies 0.26 ± 0.05 V from that of the stack with no layer, for an unknown cause. So the zero of these shifts is unsure by about that much, and those from the blank were mostly more negative than the measured ones.", "threshold_shift_of_all_cells_V": {"mean": 0.003, "standard_error": 0.075, "cells": 128, "mean_from_the_stack_with_no_layer": 0.268}, "r2SCAN": {"vacuum_step_hafnia_less_silica_eV": -0.708, "slab_gap_eV": 3.745, "highest_filled_state_shares": {"O": 0.92, "Si": 0.0, "Hf": 0.05, "Yb": 0.02, "Ta": 0.0}, "lowest_empty_state_shares": {"O": 0.23, "Si": 0.08, "Hf": 0.04, "Yb": 0.05, "Ta": 0.61}, "threshold_shift_V": -0.863, "largest_force_left_eV_per_angstrom": 0.207, "dopants": {"Ta": {"effective_coordination_number": 4.54, "oxygen_bond_angstrom": 1.908, "share_of_its_oxygens_on_Si": 0.56, "share_of_its_oxygens_on_Hf": 0.33}, "Yb": {"effective_coordination_number": 4.94, "oxygen_bond_angstrom": 2.183, "share_of_its_oxygens_on_Si": 0.72, "share_of_its_oxygens_on_Hf": 0.44}}, "Si_O_Si_bridges": 35, "oxygens_on_one_Si": 25, "O_O_bonds": 0}, "structure_from_the_learned_potentials": {"cell_angstrom": [10.5, 10.5, 29.0], "elements": "O Si Si O O Si Si O O Si O O O O O O Si Si O O O O O Si O O O O O Si O O Si Si Si O O O O O Si O Si O O Si O Si O O O O O O Si Si Si O Si O Si O O O O O Si Si Si O O O O O O O Hf O O Hf Hf O Hf O Hf O O Hf O O O Hf O O Hf O Hf O O Hf O O O O Hf O O O Hf Hf O O O Hf O Hf O Hf O O O Hf O Hf O Hf O O O Hf O O Hf O O Hf O Hf O O O Hf O O Yb O O O Yb Yb O Yb Ta Ta O O O O O O O O O Yb Yb O", "tags": "0111011010010010000011001111000001011000110100110100011000110100110110001221211212112121121222211112112222122112222121112112211212111221221121221111111111111111111111", "positions_angstrom": [[3.617, 1.126, 7.19], [9.895, 7.404, 14.149], [7.744, 9.455, 10.688], [7.886, 0.373, 9.97], [2.63, 7.328, 5.363], [1.022, 8.478, 16.315], [2.288, 2.852, 14.424], [6.095, 4.151, 5.6], [6.493, 4.437, 12.269], [1.507, 3.139, 5.986], [9.418, 0.23, 5.817], [2.082, 8.457, 9.756], [2.141, 4.634, 5.747], [0.182, 6.115, 5.809], [6.301, 3.305, 10.01], [10.441, 2.784, 5.654], [6.279, 2.517, 5.79], [1.749, 6.162, 6.139], [7.219, 9.412, 6.669], [8.988, 1.961, 7.74], [6.744, 10.228, 15.637], [5.078, 4.648, 18.803], [2.459, 2.173, 5.089], [8.832, 9.543, 6.77], [7.906, 5.968, 17.674], [4.784, 8.173, 10.961], [8.265, 5.325, 10.454], [10.314, 6.947, 10.879], [9.32, 8.074, 6.373], [2.61, 7.685, 8.459], [4.846, 8.746, 6.13], [6.202, 2.205, 7.389], [6.778, 5.261, 6.591], [6.768, 4.732, 10.705], [9.443, 6.507, 6.745], [0.149, 7.156, 15.656], [10.102, 8.828, 13.515], [1.699, 2.822, 7.581], [9.465, 6.393, 8.377], [7.808, 2.2, 5.339], [8.321, 2.903, 14.233], [5.854, 5.998, 10.281], [3.26, 8.761, 5.906], [0.076, 6.132, 13.351], [5.09, 1.649, 5.074], [9.194, 1.832, 6.115], [2.845, 1.507, 9.611], [0.73, 5.961, 11.807], [9.324, 9.931, 8.268], [8.838, 2.593, 12.777], [3.969, 6.852, 8.772], [2.619, 8.9, 7.384], [6.53, 4.688, 8.09], [2.596, 9.254, 12.42], [6.368, 9.678, 17.159], [3.077, 2.262, 8.217], [6.088, 8.315, 7.036], [6.265, 6.781, 6.546], [9.076, 6.642, 9.92], [10.378, 1.214, 9.967], [3.602, 1.123, 5.559], [8.331, 7.085, 14.466], [8.343, 5.433, 6.246], [1.749, 6.509, 7.747], [8.214, 8.07, 10.06], [6.643, 2.774, 14.286], [5.746, 3.326, 8.467], [9.187, 0.877, 8.974], [5.201, 7.305, 9.659], [5.972, 8.356, 8.669], [3.092, 10.142, 5.056], [4.138, 3.494, 8.317], [0.71, 4.522, 11.188], [0.242, 7.921, 21.92], [0.291, 9.672, 23.875], [9.514, 1.085, 18.642], [1.656, 9.67, 22.4], [6.44, 0.668, 17.899], [4.839, 9.176, 17.158], [6.905, 2.664, 22.419], [0.94, 7.817, 19.685], [5.494, 0.918, 21.93], [6.569, 1.975, 16.25], [1.647, 2.885, 20.296], [9.497, 4.415, 23.511], [6.18, 7.309, 15.652], [8.349, 9.668, 23.94], [7.256, 4.268, 19.138], [2.208, 6.587, 11.977], [8.017, 4.414, 22.132], [9.123, 3.83, 19.515], [6.905, 6.165, 22.418], [3.092, 9.668, 23.935], [8.351, 6.168, 23.94], [1.656, 2.67, 22.398], [1.414, 9.78, 20.297], [3.569, 4.195, 20.055], [1.87, 1.138, 17.88], [0.23, 9.847, 16.053], [6.908, 9.666, 22.414], [9.59, 8.81, 19.626], [5.51, 4.836, 15.316], [5.535, 2.664, 23.891], [5.49, 4.413, 21.932], [1.655, 6.17, 22.4], [2.771, 7.921, 22.116], [8.705, 4.437, 14.824], [8.02, 7.916, 22.127], [9.495, 7.917, 23.51], [2.512, 0.938, 19.614], [7.182, 6.104, 20.214], [5.491, 7.909, 21.932], [8.35, 2.664, 23.944], [9.497, 0.917, 23.509], [5.536, 6.162, 23.891], [7.335, 5.65, 15.85], [0.24, 4.419, 21.919], [3.986, 4.324, 16.994], [1.458, 8.115, 17.806], [4.36, 5.849, 13.09], [0.292, 2.67, 23.876], [4.21, 7.865, 15.873], [1.865, 6.031, 20.259], [4.238, 4.418, 23.512], [5.535, 9.666, 23.881], [0.419, 4.417, 19.171], [10.077, 6.388, 19.106], [2.774, 0.918, 22.114], [2.538, 4.283, 18.378], [4.239, 7.917, 23.512], [4.724, 2.514, 16.441], [7.398, 8.659, 17.814], [9.252, 0.169, 20.217], [2.77, 4.422, 22.116], [0.291, 6.168, 23.877], [5.679, 0.879, 19.824], [0.245, 0.924, 21.918], [4.24, 0.917, 23.511], [7.255, 10.041, 20.3], [8.716, 1.9, 15.461], [8.022, 0.916, 22.124], [8.221, 7.37, 19.089], [3.093, 2.669, 23.927], [3.093, 6.171, 23.932], [1.288, 10.167, 13.942], [7.148, 3.639, 17.172], [1.187, 0.923, 12.276], [4.114, 10.279, 19.6], [6.903, 8.722, 14.148], [1.789, 10.466, 10.495], [1.888, 1.426, 15.032], [0.114, 1.448, 16.84], [3.643, 7.743, 12.389], [5.116, 4.24, 13.572], [4.125, 2.319, 19.908], [3.664, 3.004, 13.489], [4.726, 8.383, 13.853], [7.191, 9.425, 12.13], [6.803, 2.611, 20.248], [3.627, 6.258, 16.674], [2.497, 4.037, 15.551], [2.318, 8.558, 15.288], [0.169, 3.82, 17.236], [0.416, 4.81, 15.404], [0.121, 2.634, 11.781], [0.914, 3.449, 13.768]]}, "structure_after_r2SCAN": {"cell_angstrom": [10.5, 10.5, 29.0], "elements": "O Si Si O O Si Si O O Si O O O O O O Si Si O O O O O Si O O O O O Si O O Si Si Si O O O O O Si O Si O O Si O Si O O O O O O Si Si Si O Si O Si O O O O O Si Si Si O O O O O O O Hf O O Hf Hf O Hf O Hf O O Hf O O O Hf O O Hf O Hf O O Hf O O O O Hf O O O Hf Hf O O O Hf O Hf O Hf O O O Hf O Hf O Hf O O O Hf O O Hf O O Hf O Hf O O O Hf O O Yb O O O Yb Yb O Yb Ta Ta O O O O O O O O O Yb Yb O", "tags": "0111011010010010000011001111000001011000110100110100011000110100110110001221211212112121121222211112112222122112222121112112211212111221221121221111111111111111111111", "positions_angstrom": [[3.617, 1.126, 7.19], [10.016, 7.482, 14.175], [7.807, 9.446, 10.733], [7.926, 0.362, 10.002], [2.63, 7.328, 5.363], [1.144, 8.57, 16.356], [2.393, 2.95, 14.493], [6.095, 4.151, 5.6], [6.525, 4.48, 12.276], [1.507, 3.139, 5.986], [9.418, 0.23, 5.817], [2.083, 8.466, 9.753], [2.141, 4.634, 5.747], [0.182, 6.115, 5.809], [6.311, 3.31, 10.01], [10.441, 2.784, 5.654], [6.279, 2.517, 5.79], [1.749, 6.162, 6.139], [7.219, 9.412, 6.669], [8.988, 1.961, 7.74], [6.823, 10.374, 15.703], [5.168, 4.771, 18.855], [2.459, 2.173, 5.089], [8.832, 9.543, 6.77], [7.986, 6.124, 17.727], [4.84, 8.179, 10.976], [8.299, 5.305, 10.45], [10.35, 6.945, 10.89], [9.32, 8.074, 6.373], [2.61, 7.685, 8.459], [4.846, 8.746, 6.13], [6.202, 2.205, 7.389], [6.778, 5.261, 6.591], [6.79, 4.736, 10.703], [9.443, 6.507, 6.745], [0.287, 7.245, 15.676], [10.296, 8.89, 13.528], [1.699, 2.822, 7.581], [9.465, 6.393, 8.377], [7.808, 2.2, 5.339], [8.424, 3.027, 14.3], [5.884, 5.998, 10.255], [3.26, 8.761, 5.906], [0.138, 6.178, 13.379], [5.09, 1.649, 5.074], [9.194, 1.832, 6.115], [2.848, 1.513, 9.613], [0.822, 6.037, 11.845], [9.324, 9.931, 8.268], [8.953, 2.724, 12.843], [3.969, 6.852, 8.772], [2.619, 8.9, 7.384], [6.53, 4.688, 8.09], [2.745, 9.39, 12.44], [6.469, 9.827, 17.233], [3.077, 2.262, 8.217], [6.088, 8.315, 7.036], [6.265, 6.781, 6.546], [9.109, 6.632, 9.932], [10.398, 1.233, 9.975], [3.602, 1.123, 5.559], [8.451, 7.205, 14.521], [8.343, 5.433, 6.246], [1.749, 6.509, 7.747], [8.235, 8.054, 10.087], [6.749, 2.899, 14.355], [5.746, 3.326, 8.467], [9.206, 0.879, 8.985], [5.207, 7.305, 9.661], [5.972, 8.356, 8.669], [3.092, 10.142, 5.056], [4.138, 3.494, 8.317], [0.89, 4.593, 11.227], [0.313, 8.068, 21.957], [0.362, 9.819, 23.912], [9.577, 1.167, 18.667], [1.727, 9.818, 22.437], [6.508, 0.821, 17.963], [4.955, 9.275, 17.241], [6.976, 2.811, 22.455], [1.007, 7.964, 19.746], [5.565, 1.066, 21.967], [6.672, 2.113, 16.326], [1.712, 3.03, 20.343], [9.568, 4.562, 23.547], [6.305, 7.434, 15.718], [8.42, 9.815, 23.977], [7.347, 4.417, 19.193], [2.264, 6.734, 12.062], [8.088, 4.561, 22.168], [9.213, 3.972, 19.551], [6.976, 6.312, 22.455], [3.163, 9.816, 23.971], [8.422, 6.315, 23.977], [1.727, 2.817, 22.434], [1.512, 9.916, 20.346], [3.652, 4.35, 20.108], [1.935, 1.266, 17.957], [0.36, 9.949, 16.088], [6.979, 9.813, 22.45], [9.668, 8.947, 19.702], [5.635, 4.969, 15.373], [5.606, 2.811, 23.927], [5.561, 4.56, 21.969], [1.726, 6.318, 22.436], [2.842, 8.068, 22.153], [8.803, 4.558, 14.887], [8.091, 8.063, 22.163], [9.566, 8.064, 23.547], [2.601, 1.081, 19.682], [7.275, 6.243, 20.262], [5.562, 8.056, 21.968], [8.421, 2.811, 23.98], [9.568, 1.064, 23.546], [5.607, 6.309, 23.928], [7.44, 5.786, 15.908], [0.311, 4.566, 21.955], [4.084, 4.452, 17.061], [1.53, 8.22, 17.863], [4.442, 5.945, 13.17], [0.363, 2.817, 23.912], [4.349, 7.985, 15.938], [1.935, 6.177, 20.313], [4.309, 4.565, 23.549], [5.606, 9.813, 23.918], [0.502, 4.557, 19.223], [10.158, 6.529, 19.169], [2.845, 1.065, 22.151], [2.634, 4.425, 18.429], [4.31, 8.064, 23.549], [4.84, 2.674, 16.482], [7.53, 8.83, 17.882], [9.304, 0.302, 20.264], [2.84, 4.57, 22.153], [0.362, 6.315, 23.913], [5.753, 1.051, 19.877], [0.316, 1.071, 21.955], [4.311, 1.064, 23.547], [7.314, 10.196, 20.351], [8.82, 2.023, 15.531], [8.093, 1.063, 22.16], [8.311, 7.506, 19.142], [3.164, 2.816, 23.964], [3.164, 6.318, 23.968], [1.434, 10.271, 13.981], [7.246, 3.772, 17.244], [1.23, 0.968, 12.291], [4.204, 10.447, 19.625], [7.018, 8.842, 14.24], [1.808, 10.468, 10.532], [1.993, 1.521, 15.096], [0.205, 1.55, 16.894], [3.753, 7.833, 12.47], [5.211, 4.321, 13.648], [4.194, 2.474, 19.977], [3.766, 3.078, 13.556], [4.844, 8.5, 13.923], [7.287, 9.405, 12.189], [6.887, 2.77, 20.298], [3.754, 6.374, 16.711], [2.593, 4.141, 15.616], [2.452, 8.647, 15.343], [0.265, 3.937, 17.292], [0.51, 4.893, 15.45], [0.228, 2.716, 11.816], [1.024, 3.528, 13.809]]}, "run_times": ["melt and quench of 2 cells with the learned potential PET-MAD, 64 runs (166 atoms): 2,061 to 5,567 s each on 4 vCPUs (AMD EPYC, Intel Xeon).", "r²SCAN relaxation in VASP, 128 runs (166 atoms): 935 to 7,889 s each on 16 vCPUs (AMD EPYC, Intel Xeon).", "HSE06 single point in VASP, 4 runs (166 atoms): 1,552 to 1,945 s each on 16 vCPUs (AMD EPYC)."]}